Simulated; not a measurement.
{"material": "amorphous Si₇₂Ba₂₈ oxynitride with 40% N", "nominal_atomic_percent": {"Ba": 11.51, "N": 23.56, "O": 35.34, "Si": 29.59}, "how_its_cells_were_made": "The learned potential PET-MAD-S 1.6 cooled 6 melts of about 102 atoms (starting temperature 3900 to 4400 K) at 86 to 97 K/ps, with its pressure corrected to DFT's, to 45% of their starting temperature, and then to 300 K in a few ps. VASP, in r²SCAN+rVV10 without spin, then relaxed each glass's atoms and volume at 0 K. Springs kept the hot anions from pairing. So fast a quench leaves more disorder than a real glass has, and the composition may really crystallise or unmix.", "cell": "Number 2 of 6. One cell's values scatter about the glass's.", "atoms_in_the_cell": {"Ba": 12, "N": 24, "O": 36, "Si": 30}, "structure": {"method": "A learned potential's quench, last relaxed in r²SCAN+rVV10 by our DFT code.", "cubic_cell_side_angstrom": 11.399, "positions_angstrom": {"Ba": [[4.53, 10.92, 3.42], [0.75, 9.35, 8.9], [1.62, 3.46, 6.15], [6.28, 5.49, 7.17], [7.53, 1.04, 0.07], [0.19, 0.46, 3.07], [4.59, 9.45, 9.72], [0.86, 8.27, 4.81], [5.65, 4.06, 2.91], [8.34, 5.05, 10.95], [0.99, 1.36, 9.75], [10.05, 8.02, 1.86]], "N": [[8.39, 3.93, 8.45], [8.28, 7.99, 6.71], [9.46, 6.63, 4.43], [10.18, 4.07, 1.18], [7.08, 6.71, 1.95], [6.06, 2.16, 7.88], [0.88, 5.34, 10.8], [10.59, 11.37, 7.86], [2.6, 3.58, 9.57], [8.32, 2.03, 6.31], [1.22, 5.68, 1.76], [3.79, 0.37, 8.57], [5.56, 8.98, 6.85], [0.48, 5.29, 4.41], [9.39, 3.73, 3.94], [3.58, 6.8, 0.33], [1.5, 0.96, 7.16], [4.7, 7.85, 2.98], [10.04, 4.31, 6.22], [10.96, 1.75, 5.42], [4.36, 6.55, 8.89], [1.08, 8.07, 0.03], [7.85, 10.78, 7.18], [8.28, 8.26, 11.37]], "O": [[5.59, 8.74, 0.73], [0.32, 10.59, 5.39], [7.16, 8.82, 8.94], [11.38, 4.04, 8.6], [8.49, 1.39, 8.95], [8.89, 10.58, 9.87], [3.76, 6.25, 6.22], [9.7, 8.4, 9.05], [7.29, 8.36, 4.17], [3.2, 9.39, 1.23], [6.81, 0.28, 2.44], [11.11, 7.89, 6.96], [6.2, 6.74, 10.76], [6.13, 0.01, 9.75], [8.44, 11.36, 4.53], [5.0, 4.6, 10.65], [1.83, 5.87, 8.14], [2.92, 8.37, 7.52], [3.41, 10.65, 6.12], [9.68, 6.08, 8.28], [2.8, 1.25, 2.47], [5.71, 6.36, 4.54], [7.67, 3.46, 1.59], [5.69, 3.53, 5.46], [9.26, 10.42, 2.24], [3.57, 8.46, 5.04], [1.13, 2.93, 1.05], [0.85, 9.46, 2.36], [4.87, 2.11, 10.36], [3.86, 1.81, 6.21], [3.67, 3.26, 0.89], [2.46, 3.73, 3.21], [9.18, 1.57, 2.42], [6.11, 0.8, 5.47], [1.28, 10.75, 11.33], [2.95, 6.14, 3.8]], "Si": [[3.9, 3.38, 10.62], [9.15, 3.26, 2.29], [3.21, 6.7, 7.73], [8.41, 7.65, 5.08], [3.09, 0.59, 7.08], [0.37, 4.43, 0.85], [1.54, 9.47, 0.88], [7.1, 9.24, 7.34], [5.46, 2.15, 6.23], [7.81, 2.46, 7.91], [8.46, 9.0, 9.93], [9.75, 7.57, 7.65], [4.67, 6.18, 10.47], [6.3, 7.35, 3.26], [1.74, 6.58, 0.34], [10.24, 5.12, 4.67], [9.66, 2.77, 5.44], [9.04, 11.34, 8.38], [0.06, 0.43, 6.42], [4.19, 8.09, 1.37], [8.35, 0.14, 2.9], [1.69, 5.23, 3.31], [7.7, 0.49, 5.85], [3.99, 9.17, 6.46], [5.2, 1.13, 9.07], [2.53, 2.7, 1.91], [6.86, 7.66, 0.57], [9.88, 4.52, 7.88], [4.1, 6.97, 4.56], [1.38, 4.72, 9.3]]}}, "density": {"method": "The volume that VASP's r²SCAN+rVV10 gave after the learned potential's quench.", "known_error": "It was 4% from the measured density (root mean square) in 45 oxide glasses and dense films.", "g_per_cm3": 3.81}, "thermal_conductivity": {"method": "Calculated by the harmonic theory of Allen and Feldman, in r²SCAN+rVV10 without spin, by our plane-wave PAW DFT code. That relaxed the cell's atoms again at its volume, to 0.003 eV/Å, and found its force constants by perturbation theory, at 500 eV and Γ. They were interpolated to 4×4×4 wavevectors, with the long-ranged forces of the Born charges. A mode's diffusivity sums its couplings to the others by the heat flux, and we gave that sum's delta function a Gaussian's standard deviation of 1.4 meV, which is four spacings of the lower half of the modes. The modes have Bose–Einstein statistics, and the structure is frozen at every temperature. Anharmonicity, the long free paths of sound waves, any electrons' heat and a film's interfaces are left out.", "known_error": "It usually reads low, and it failed its check on films. For about 55 bulk oxide glasses at room temperature, it gave a median 0.8 of the measured value, and 0.65 to 1.1 for eight in ten. About a quarter of those were measured as diffusivities, which we multiplied by our own heat capacities. For 19 oxide and nitride films the median was 0.8 too, but that range was 0.5 to 1.6, and it predicted the changes between one laboratory's films no better than assuming none. In–Zn and In–Ga–Zn oxides read 0.45 to 0.75, and no oxide of Hf or Zr could be checked. Other temperatures are nearly unchecked, and the cold values can be much lower still, as Si₃N₄'s was at 100 K.", "at_300_k_w_per_m_k": 0.689, "along_x_y_and_z_at_300_k_w_per_m_k": [0.709, 0.635, 0.723], "by_temperature_w_per_m_k": {"100 K": 0.329, "150 K": 0.465, "200 K": 0.563, "250 K": 0.635, "300 K": 0.689, "400 K": 0.761, "500 K": 0.806, "600 K": 0.834}}, "dielectric_response": {"method": "Perturbation theory in r²SCAN+rVV10 by our DFT code, on a shifted 2×2×2 mesh, with the ions' part from the harmonic modes at Γ. One soft mode can dominate that part in a cell.", "known_error": "These weren't themselves checked against measurements. In 356 oxide cells both constants were a median 2% above those of a method in VASP, whose static constant erred by about 25% against measured oxides. That one was 1.6 to 1.8 times too high for five of nine films with much La or Zr, and only 0.4 to 0.6 of the four highest measured constants, those of Nb₂O₅, SrTa₂O₆, LaLuO₃ and a bismuth borate.", "electronic_dielectric_constant": 3.23, "static_dielectric_constant": 9.42, "mean_born_charges_e": {"Ba": 2.68, "N": -2.29, "O": -1.96, "Si": 3.12}}, "run_times": ["r²SCAN+rVV10 relaxation, perturbation theory with a field and Allen–Feldman sums in our DFT code (102 atoms): 529 s on 16 vCPUs (Intel Xeon)."]}